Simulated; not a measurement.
{"formula": "Ti2TaNbC4", "space_group": "P2/m", "property": "orbital make-up of the electronic states", "method": {"name": "r²SCAN, with Löwdin's projections of the states", "program": "our DFT code", "known_error": "In our tests on 61 crystals, our DFT code and VASP agreed within 0.05 eV on a centre and 1 point on a share nine times in ten, but another choice of orbitals often changes a share by 10 to 60% of itself, and typically moves a centre by 0.1 eV, or by 0.3 for an early metal's d and 0.7 for a metal's p."}, "notes": ["Our DFT code projects the states on free atoms' orbitals, made orthogonal by Löwdin's method, and our own script averages over energy, so counts and shares are approximate.", "A shell's centre is the mean energy of the middle 80% of its filled states, over all its element's atoms, and its marks are the means around their 10% and 90% points. Its count includes its share of the bonds, so a formally empty shell has one too.", "Energies are from the Fermi level, and states are counted down to −17 eV. A shell may have gaps between its marks, so its centre is a mean and needn't be a level. Weight in a distant band can pull a mark far out, and the centre too.", "Densities of states are of both spins, and are converged to about 5%, except beside narrow peaks and in dips. Those at the Fermi level are averaged over about 0.1 eV, so beside a steep edge they take in its tail.", "The rest of the states lies in shells that aren't named, such as most elements' outer s, or in no orbital, as between the atoms. Most metals' empty p shells aren't projected on, so their neighbours' counts and shares take in part of that weight.", "These states are calculated without spin–orbit coupling, which would split Ta 5d."], "structure": {"cell": {"a": 5.384, "b": 3.118, "c": 5.399, "beta": 109.53}, "sites": [["Ti", "1a", 0, 0, 0], ["Ti", "1f", 0, 0.5, 0.5], ["Ta", "1e", 0.5, 0.5, 0], ["Nb", "1g", 0.5, 0, 0.5], ["C", "2m", 0.2461, 0, 0.75], ["C", "2n", 0.2452, 0.5, 0.247]], "relaxed_in": "r²SCAN", "starting_structure": "a calculated one from the Alexandria database"}, "values": {"filled_shells": {"Ti 3d": {"electrons_per_atom": 2.7, "centre_eV": -3.7, "lower_mark_eV": null, "upper_mark_eV": -1.1}, "Ta 5d": {"electrons_per_atom": 3.7, "centre_eV": null, "lower_mark_eV": null, "upper_mark_eV": -1.8}, "Nb 4d": {"electrons_per_atom": 3.9, "centre_eV": null, "lower_mark_eV": null, "upper_mark_eV": -1.5}, "C 2p": {"electrons_per_atom": 3.3, "centre_eV": -4.07, "lower_mark_eV": -6.0, "upper_mark_eV": -1.9}}, "states_at_the_fermi_level_per_eV_per_atom": 0.3, "mean_states_per_eV_per_atom_in_ranges_from_the_fermi_level": {"−1.5 to 0 eV": 0.19, "−0.3 to 0 eV": 0.3, "0 to 0.3 eV": 0.28, "0 to 1.5 eV": 0.39}, "shares_at_the_fermi_level_percent": {"Ti 3d": 35, "C 2p": 25, "Nb 4d": 21, "Ta 5d": 15, "the rest": 3}, "states_at_the_fermi_level_per_eV_per_atom_of_its_element": {"Ti 3d": 0.41, "Ta 5d": 0.36, "Nb 4d": 0.5, "C 2p": 0.15}}, "ground_state": {"method": "r²SCAN", "program": "our DFT code", "energy_above_hull_meV_per_atom": 9, "magnetic_order": "none"}, "notes_on_the_results": {"notes": ["Part of Ta 5d lies far down, among the s bands, which pull its lower mark down to −11.1 eV, and can pull its centre too, which comes out at −4.97 eV, so neither is given as a value.", "Part of Nb 4d lies far down, among the s bands, which pull its lower mark down to −10.7 eV, and can pull its centre too, which comes out at −4.75 eV, so neither is given as a value.", "Part of Ti 3d lies far down, among the s bands, which pull its lower mark down to −8.6 eV, so that isn't given as a value.", "Within 1.5 eV of the Fermi level the density of states, per eV and atom and averaged over about 0.1 eV, is highest (0.56) at the upper end of that range. Within 1.5 eV of the Fermi level it is lowest (0.12) at −1.35 eV."]}, "run_times": {"this_property": ["Our DFT code, r²SCAN single point with density of states (8 atoms, 539 k-points, 3,549-point k-mesh for the density of states): 21 s on 16 vCPUs (AMD EPYC)."]}}